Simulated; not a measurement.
{"formula": "RhPd3B2", "space_group": "Pm", "property": "relaxed structure and formation energy", "method": {"name": "r²SCAN", "program": "dft", "known_error": "On alloys and other crystals with few anions or none in our tests, it missed measured formation enthalpies by 0.05 eV per atom and volumes by 1.5% on average. Its competing phases and elements may have used any of our builds. Put on one zero, their energies agreed within 0.13 meV per atom in nine of ten, but about one magnetic run in fifty ended in another state."}, "notes": ["A learned potential took the relaxation's first steps, and DFT finished it. No distortion of lower symmetry was looked for, except any that an order of spins or orbitals brings, so the crystal may be unstable against one.", "The hull is built from a list of measured and predicted phases of these elements, in the same method. Most of those were relaxed by a learned potential and then loosely by DFT, which in a few left the potential's cell as it was.", "In our tests the cohesive energies of 22 transition metals missed by 0.4 eV per atom on average, and a compound carries its elements' errors in proportion.", "The states at the Fermi level are averaged over about 0.1 eV.", "A label such as Pd1 counts that element's sites, in the structure's order.", "The formation energy is relative to fcc Rh, fcc Pd (ferromagnetic in r²SCAN, unlike the real metal; the moments lower that metal by about 10 meV per Pd atom) and α-rhombohedral B.", "Our list of phases has no other structure of this formula, so none was compared."], "structure": {"cell": {"a": 4.863, "b": 3.17, "c": 4.863, "beta": 91.54}, "sites": [["Rh", "1a", 0, 0, 0], ["Pd", "1a", 0.5015, 0, 0.2841], ["Pd", "1b", 0.502, 0.5, 0.7846], ["Pd", "1b", 0.9973, 0.5, 0.4968], ["B", "1a", 0.7556, 0, 0.649], ["B", "1b", 0.2334, 0.5, 0.127]], "relaxed_in": "r²SCAN", "before_relaxation": {"source": "a calculated one from the Open Quantum Materials Database", "space_group": "Pm", "cell": {"a": 4.895, "b": 3.18, "c": 4.913, "beta": 91.36}, "sites": [["Rh", "1a", 0, 0, 0], ["Pd", "1a", 0.4996, 0, 0.2883], ["Pd", "1b", 0.5022, 0.5, 0.7892], ["Pd", "1b", 0.997, 0.5, 0.4983], ["B", "1a", 0.7551, 0, 0.6502], ["B", "1b", 0.235, 0.5, 0.1313]]}}, "values": {"formation_energy_eV_per_atom": -0.309, "energy_above_hull_meV_per_atom": 13, "cohesive_energy_eV_per_atom": 5.33, "band_gap_eV": 0.0, "states_at_fermi_level_per_eV_per_atom": 0.24, "unenhanced_sommerfeld_coefficient_mJ_per_K2_per_mol_of_atoms": 0.57, "density_g_per_cm3": 9.83, "volume_Å3_per_atom": 12.49, "magnetic_order": "none", "dimensions_of_bonding": 3, "is_polar": true, "nearest_neighbours_Å": {"Rh–B": 2.04, "Pd–B": 2.12}, "neighbours": {"Rh": "3 B (2 at 2.04 and 1 at 2.05 Å) and 10 Pd at 2.77 to 3.12 Å", "Pd1": "3 B (1 at 2.13 and 2 at 2.18 Å), 2 Rh at 2.77 and 2.82 Å and 10 Pd at 2.90 to 3.17 Å", "Pd2": "3 B (2 at 2.12 and 1 at 2.14 Å), 6 Pd (1 at 2.79, 1 at 2.82 and 4 at 2.90 Å) and 4 Rh (2 at 3.06 and 2 at 3.12 Å)", "Pd3": "3 B (2 at 2.12 and 1 at 2.16 Å), 8 Pd at 2.79 to 3.17 Å and 4 Rh (2 at 2.89 and 2 at 2.92 Å)", "B1": "1 Rh at 2.05 Å and 5 Pd (4 at 2.12 and 1 at 2.13 Å) [BRhPd₅ octahedron, angles 83 to 97°]", "B2": "2 Rh at 2.04 Å and 4 Pd (1 at 2.14, 1 at 2.16 and 2 at 2.18 Å) [BRh₂Pd₄ octahedron, angles 82 to 102°]"}, "shortest_distances_of_other_pairs_Å": {"Rh–Rh": 3.17}, "lowest_mixture_of_other_formulas": [{"formula": "Pd3B", "space_group": "Pnma", "share_of_atoms": 0.667, "formation_energy_eV_per_atom": -0.266, "structure_is_from": "the Materials Project"}, {"formula": "RhB", "space_group": "P6_3/mmc", "share_of_atoms": 0.333, "formation_energy_eV_per_atom": -0.435, "structure_is_from": "the Materials Project"}], "energy_above_that_mixture_meV_per_atom": 13}, "notes_on_the_results": {"notes": ["No lower state came from starting with parallel or opposed spins."]}, "run_times": {"relaxation_and_ground_state": ["The learned potential PET-MAD, first guess at the structure, which DFT may not use (6 atoms): 12 s on 4 vCPUs (Intel Xeon).", "r²SCAN single point, 7 runs (6 atoms): from 9 s (432 k-points, light settings) to 23 s (1,100 k-points) on 4 vCPUs (AMD EPYC), summing to 1.7 min.", "r²SCAN single point, 4 runs (12 atoms, 216 k-points, spin-polarised, light settings): 11 to 13 s each on 16 vCPUs (AMD EPYC), summing to 49 s.", "r²SCAN relaxation (6 atoms, 480 k-points, 6 steps): 11 s on 16 vCPUs (AMD EPYC).", "r²SCAN single point with band energies (6 atoms, 576 k-points, bands at 764 k-points): 15 s on 16 vCPUs (AMD EPYC).", "Together these used 28 vCPU-minutes."]}}